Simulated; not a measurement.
{"material": "amorphous Si₈₇B₁₃ oxynitride with 31% N", "family": "silicate glasses and oxynitrides", "design": {"base": "Si", "second": "B", "second_percent": 13, "third": null, "third_percent": 0, "fourth": null, "fourth_percent": 0, "nitrogen": 31}, "nominal_atomic_percent": {"B": 4.86, "N": 19.41, "O": 43.21, "Si": 32.52}, "method": "One cell of this glass, which learned potentials quenched from the melt and DFT then relaxed. One cell's values scatter about the glass's. Springs kept the hot anions from pairing. So fast a quench leaves more disorder than a real glass has, and the composition may really crystallise or unmix. VASP then calculated the cells in r²SCAN+rVV10 at one k-point, without spin. A learned potential proposes how the ions follow a strain or a field, and directions in which it slides are pinned. That can leave one cell's modulus a fifth too high. The moduli are Voigt's averages, an upper bound. Neighbours are counted within 1.32 times the cation's usual distance to its three nearest anions, and their means are over the cations. The mean bond length averages each kind of bond's median. The formation energy is from the elements' crystals and molecules, with no correction. The electrons' responses are plain r²SCAN's. The spectrum is of independent electrons on a finer mesh, with the empty bands raised by HSE06's shift. Tauc's line is fitted where α is 30,000 to 200,000 per cm, and no gap is given where it ends well below the cells' lowest transitions. The index is at 633 nm, from ε∞ in a finite field, with that spectrum's dispersion.", "check_against_measurements": {"summary": "Against measurements on dense films and bulk glasses of oxides and oxynitrides, this method's mean error, and its root-mean-square error in a change, were: density 1% low and 5% (45 cases); Young's modulus 18% low and 21% (29 cases); index 1% high and 3% (34 cases); dielectric constant κ 3% low and 37% (76 cases); Tauc gap 13% low and 23% (31 cases, and 1 with no value). Over amorphous materials of all sorts, they were 1% high and 2% for 50 bond lengths, and 1% high and 13% for 53 coordination numbers. No formation energy or thermal conductivity was compared.", "properties": {"density": {"bar": "met", "least_change_taken_as_resolved": "12%"}, "Young's modulus": {"bar": "missed, with an error in a change of 21% (23% among films), against a bar of 11% and 64% for predicting no change", "least_change_taken_as_resolved": "26%"}, "refractive index": {"bar": "missed, with an error in a change of 4.1% among films, against a bar of 3.5% and 19% for predicting no change", "least_change_taken_as_resolved": "7%"}, "dielectric constant κ": {"bar": "missed, with an error in a change of 37% (45% among films), against a bar of 15% and 90% for predicting no change", "least_change_taken_as_resolved": "57%"}, "Tauc gap": {"bar": "missed, with an error in a change of 23%, against a bar of 9% and 39% for predicting no change", "least_change_taken_as_resolved": "26%"}, "mean bond length": {"bar": "missed, with an error in a change of 2.7% among films, against a bar of 2% and 22% for predicting no change", "least_change_taken_as_resolved": "4%"}, "mean coordination number": {"bar": "missed, with an error in a change of 13% (15% among films), against a bar of 10% and 69% for predicting no change", "least_change_taken_as_resolved": "17%"}}}, "caution": "Some of these results are doubtful; see the notes after them.", "atoms_in_the_cell": {"B": 4, "N": 20, "O": 44, "Si": 34}, "density_g_per_cm3": 2.672, "youngs_modulus_gpa": 136.651, "mean_coordination": 3.921, "mean_bond_length_angstrom": 1.649, "formation_energy_ev_per_atom": -2.226, "static_dielectric_constant": 5.562, "refractive_index": 1.69, "tauc_gap_ev": 5.141, "bulk_modulus_gpa": 86.491, "shear_modulus_gpa": 55.25, "electronic_dielectric_constant": 2.806, "hse06_gap_between_levels_at_gamma_ev": 4.983, "failures": [], "structure_from_the_learned_potential": {"cubic_cell_side_angstrom": 10.731, "positions_angstrom": {"B": [[3.584, 5.259, 2.207], [8.125, 6.489, 4.304], [10.211, 7.139, 2.605], [9.772, 4.856, 10.638]], "N": [[2.486, 4.467, 1.832], [8.392, 7.645, 8.155], [9.219, 7.158, 3.688], [4.369, 1.418, 5.227], [3.755, 3.312, 10.401], [5.008, 8.669, 1.083], [5.605, 10.157, 3.721], [0.168, 3.868, 3.495], [3.618, 5.736, 3.603], [6.837, 5.595, 3.658], [8.175, 3.524, 4.898], [6.312, 3.174, 6.581], [9.75, 7.838, 1.412], [5.551, 0.816, 7.732], [6.469, 3.935, 0.706], [4.997, 4.843, 8.862], [4.51, 5.741, 1.097], [5.596, 5.437, 5.86], [2.022, 4.894, 8.514], [10.085, 8.5, 6.063]], "O": [[8.506, 1.809, 0.624], [4.951, 9.196, 8.894], [0.309, 9.38, 3.788], [0.733, 6.62, 2.878], [1.199, 9.242, 0.637], [4.516, 9.562, 6.18], [5.207, 7.727, 3.82], [10.583, 3.459, 7.877], [2.859, 7.682, 2.116], [8.054, 6.586, 5.667], [3.827, 2.167, 2.337], [0.463, 2.238, 5.652], [1.062, 4.78, 5.9], [9.493, 1.783, 3.151], [9.803, 10.497, 1.494], [1.528, 9.194, 8.725], [3.049, 7.666, 10.275], [1.346, 2.465, 1.213], [7.243, 8.523, 2.383], [2.182, 7.78, 4.743], [9.642, 6.046, 9.968], [2.641, 3.209, 4.431], [1.508, 9.99, 6.127], [5.397, 3.473, 3.924], [10.653, 4.723, 0.902], [8.419, 9.761, 4.324], [7.581, 8.467, 10.541], [5.918, 0.264, 10.466], [3.084, 0.224, 7.863], [8.91, 3.925, 10.163], [0.481, 0.837, 7.926], [3.739, 2.956, 7.486], [8.475, 4.073, 2.329], [3.322, 10.275, 10.507], [7.079, 2.281, 9.309], [7.15, 1.045, 5.202], [9.843, 9.354, 9.845], [7.743, 10.358, 8.684], [7.574, 6.25, 1.118], [2.939, 10.145, 4.034], [10.014, 5.906, 7.44], [7.407, 0.585, 2.49], [7.517, 5.133, 8.119], [8.916, 1.737, 6.973]], "Si": [[3.391, 4.013, 8.74], [9.673, 8.763, 4.505], [7.698, 2.979, 10.631], [2.278, 6.899, 3.402], [9.257, 3.337, 3.55], [10.508, 2.043, 7.123], [8.757, 6.044, 8.62], [4.338, 10.473, 4.812], [5.149, 6.21, 4.335], [10.349, 9.244, 0.649], [1.135, 3.523, 4.879], [1.575, 10.41, 7.654], [6.622, 0.747, 9.055], [8.854, 0.961, 1.918], [6.52, 4.213, 4.904], [1.679, 9.335, 4.69], [0.747, 4.785, 7.511], [4.87, 9.767, 10.481], [9.194, 7.333, 6.663], [5.033, 4.502, 10.612], [7.166, 4.958, 1.967], [0.883, 3.923, 1.922], [2.245, 9.091, 10.169], [7.762, 2.286, 6.016], [3.884, 7.363, 0.904], [8.398, 8.98, 9.223], [5.681, 8.8, 2.683], [6.031, 4.804, 7.477], [2.94, 2.925, 1.138], [4.03, 2.547, 3.936], [4.902, 2.075, 6.768], [8.042, 7.783, 1.202], [4.508, 10.197, 7.677], [7.186, 0.005, 3.974]]}}, "structure_relaxed_by_dft": {"cubic_cell_side_angstrom": 10.72, "positions_angstrom": {"B": [[3.576, 5.245, 2.211], [8.106, 6.48, 4.295], [10.203, 7.117, 2.594], [9.767, 4.855, 10.636]], "N": [[2.491, 4.44, 1.834], [8.385, 7.643, 8.141], [9.204, 7.126, 3.672], [4.358, 1.412, 5.227], [3.746, 3.31, 10.383], [5.007, 8.662, 1.08], [5.599, 10.149, 3.721], [0.17, 3.859, 3.493], [3.605, 5.73, 3.602], [6.815, 5.582, 3.654], [8.171, 3.521, 4.899], [6.301, 3.173, 6.571], [9.747, 7.822, 1.404], [5.547, 0.813, 7.719], [6.457, 3.927, 0.707], [4.989, 4.842, 8.854], [4.508, 5.732, 1.108], [5.594, 5.442, 5.856], [2.023, 4.921, 8.501], [10.105, 8.469, 6.042]], "O": [[8.489, 1.798, 0.612], [4.961, 9.176, 8.885], [0.306, 9.365, 3.768], [0.741, 6.602, 2.876], [1.208, 9.247, 0.64], [4.513, 9.539, 6.171], [5.211, 7.718, 3.815], [10.575, 3.472, 7.879], [2.867, 7.685, 2.131], [8.028, 6.599, 5.659], [3.824, 2.145, 2.332], [0.451, 2.242, 5.656], [1.055, 4.783, 5.889], [9.481, 1.781, 3.141], [9.777, 10.474, 1.488], [1.538, 9.182, 8.712], [3.045, 7.651, 10.273], [1.343, 2.446, 1.202], [7.239, 8.523, 2.378], [2.181, 7.781, 4.751], [9.628, 6.047, 9.961], [2.643, 3.208, 4.438], [1.488, 9.999, 6.115], [5.382, 3.467, 3.92], [10.648, 4.72, 0.911], [8.413, 9.741, 4.324], [7.574, 8.456, 10.523], [5.921, 0.274, 10.45], [3.09, 0.222, 7.847], [8.904, 3.924, 10.161], [0.49, 0.849, 7.939], [3.721, 2.962, 7.473], [8.465, 4.074, 2.332], [3.329, 10.268, 10.488], [7.074, 2.295, 9.283], [7.15, 1.043, 5.202], [9.842, 9.337, 9.827], [7.747, 10.359, 8.673], [7.561, 6.244, 1.121], [2.932, 10.137, 4.025], [10.004, 5.906, 7.429], [7.395, 0.584, 2.492], [7.511, 5.123, 8.111], [8.904, 1.741, 6.986]], "Si": [[3.379, 4.02, 8.728], [9.665, 8.734, 4.491], [7.687, 2.979, 10.618], [2.274, 6.892, 3.412], [9.248, 3.334, 3.549], [10.495, 2.052, 7.134], [8.744, 6.045, 8.612], [4.331, 10.459, 4.807], [5.136, 6.203, 4.335], [10.346, 9.228, 0.647], [1.132, 3.519, 4.876], [1.577, 10.405, 7.645], [6.621, 0.758, 9.036], [8.839, 0.956, 1.91], [6.511, 4.2, 4.904], [1.667, 9.332, 4.682], [0.744, 4.803, 7.499], [4.879, 9.759, 10.471], [9.18, 7.329, 6.645], [5.022, 4.498, 10.601], [7.147, 4.952, 1.968], [0.888, 3.907, 1.922], [2.249, 9.081, 10.161], [7.754, 2.286, 6.018], [3.885, 7.356, 0.916], [8.392, 8.974, 9.206], [5.678, 8.799, 2.68], [6.02, 4.808, 7.468], [2.937, 2.902, 1.126], [4.022, 2.53, 3.932], [4.883, 2.073, 6.764], [8.036, 7.776, 1.199], [4.514, 10.176, 7.666], [7.181, 0.0, 3.978]]}}, "notes_on_the_results": {"known_limit": "Over the 6 cells of amorphous Si₈₇B₁₃ oxynitride with 31% N, 6 of the 29 B atoms have only two neighbours. The learned potential's fast quench often leaves such atoms, so boron's coordination here, and the properties that depend on it, needn't be a real glass's."}, "run_times": ["melt and quench on the learned potential PET-MAD-S 1.6, 6 runs (96 to 102 atoms): 3,687 to 8,559 s each on 4 vCPUs (AMD EPYC, Intel Xeon).", "r²SCAN+rVV10 relaxation in VASP, 6 runs (96 to 102 atoms): 210 to 412 s each on 16 vCPUs (AMD EPYC, Intel Xeon).", "r²SCAN response to a field in VASP, 4 runs (99 to 102 atoms): 653 to 854 s each on 16 vCPUs (Intel Xeon).", "r²SCAN+rVV10 force constants in VASP, 4 runs (99 to 102 atoms): 347 to 502 s each on 16 vCPUs (AMD EPYC, Intel Xeon).", "r²SCAN+rVV10 elastic constants in VASP, 6 runs (96 to 102 atoms): 487 to 1,178 s each on 16 vCPUs (AMD EPYC, Intel Xeon).", "HSE06 levels in VASP, 4 runs (99 to 102 atoms): 84 to 120 s each on 16 vCPUs (Intel Xeon).", "r²SCAN optical spectrum in VASP, 4 runs (99 to 102 atoms): 360 to 635 s each on 16 vCPUs (AMD EPYC, Intel Xeon).", "r²SCAN response to a field in VASP (again, by damped steps, as the Born charges had missed their sum rule), 2 runs (99 atoms): 1,959 to 2,330 s each on 16 vCPUs (AMD EPYC)."]}